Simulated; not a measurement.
{"subject": "A step of wet etching: the Si–Cl bond of Si(SiH₃)₃–Cl, attacked in water by HO₂⁻, keeping its O–O bond, with 3 further water molecules", "context": "The cluster is a free molecule that stands for one site of silicon after a halogen's etch, with no lattice to hold it. The etchant is met in the SC-1 clean. Clusters and etchants are crossed systematically, so this needn't be a workable etch, and one step's rate isn't a film's etch rate.", "cluster_smiles": "[SiH3][Si:1]([SiH3])([SiH3])[Cl:2]", "etchant_smiles": "[O-:3]O", "numbered_atoms": "1 is the centre, 2 leaves it, and 3 or an atom like it attacks. Protons on N, O, S and halogens are free to move, so the names are of the starting forms.", "total_charge": -1, "method": {"search": "A learned potential (OrbMol-v2), with a correction for the solvent that we fitted to DFT, searched at random for the complexes, intermediates and saddles, with protons passing directly or by way of the other molecules. It kept only paths on which the named etchant breaks the named bond, though a water may bind the centre too, and which leave the cluster's other bonds whole. So an attack by another of the molecules, on another bond or on a capping group may be faster. Most of that search ran on a quicker network that we taught to copy the potential, which then refined the lowest. All structures are closed shells, so no path by way of radicals, or of the solid's own electrons and holes, was searched.", "structures_and_vibrations": "B3LYP-D4 in PySCF, in a C-PCM continuum of water with SMD's radii (but at least 2 Å for metals), then converged the lowest candidates, followed each saddle downhill to both its ends by relaxations in short steps, and gave the vibrations, by differences of its forces. Its basis is def2-SVP on H to F, and def2-TZVP on heavier atoms without the main groups' f functions, with diffuse functions on N, chalcogens and halogens. Every structure, vibration and energy here is from DFT or beyond. ", "energies": "Final energies are single points by PySCF, in the def2-TZVPD basis with density fitting, in SMD's continuum of water at 25 °C, with SMD18's radii for Br and I and at least 2 Å for each metal. Elements past Kr have def2's scalar-relativistic core potentials, and there is no other relativity, no spin–orbit coupling and no counterpoise correction. The second continuum is C-PCM, with 1.2 times the van der Waals radii (1.32 Å for H, and at least 2.4 Å for metals) and no surface tensions. The values in a vacuum are on the same structures. There most ions with two or more negative charges don't bind their last electrons, which only the basis holds in. CCSD(T) is a composite estimate of its basis limit in a vacuum, with ωB97M-V's solvation energy added: Hartree–Fock in quadruple zeta, MP2's correlation extrapolated from triple and quadruple zeta (both by PySCF), and Psi4's DLPNO-CCSD(T) less its local MP2 in triple zeta, with its normal cut-offs, but for a tight one on pairs and looser ones on triples. The bases are jun-cc-pV(n+d)Z for H, B to F and Al to Cl, cc-pwCVnZ for the d block, and aug-cc-pwCVnZ less its highest diffuse shell for the heavier p block, with core potentials from Cu on. The d block's outer cores and the heavier p block's d shells are correlated, and other cores are frozen. On 14 small reactions of ours, the local approximation was 0.014 eV (0.6% of their mean size) from canonical CCSD(T) on average, and at most 0.04 eV (3%), and bound every complex a little too weakly.", "charges_and_bond_orders": "Charges, Wiberg's bond orders (both in intrinsic atomic orbitals) and frontier levels are ωB97M-V's in SMD. Atoms are numbered by their lines in that point's own structure, and angles are in degrees.", "free_energies": "A free energy adds to each method's energy the zero-point and thermal terms of a rigid rotor and harmonic oscillator, with Grimme's free-rotor entropy for soft modes, at 1 mol/L. Each state is the lowest arrangement that was found for it, with no symmetry number or entropy of conformers, so values are for one bond. Changes of conformer and of hydrogen bonds, the moves of protons away from an intermediate's centre or within the reactants' and products' complexes, and a metal's uptake of water are all taken to be fast.", "barriers_and_rates": "The barrier is the largest rise in free energy along the path, from the separate reactants, their complex, or any intermediate that is reached before that rise's top. B3LYP-D4, with estimated thermal terms, judges which minima off the path are so reached. But where such a minimum seemed deep enough to raise the barrier, and its way in lay within about 30 kJ/mol of that top, ωB97M-V at 25 °C settles it for all methods. Every method's barrier is along the path that is lowest by ωB97M-V, which needn't be its own lowest. Rates are Eyring's, with no tunnelling or recrossing. The continuum is that of pure water at 25 °C at every temperature, which is a rough stand-in for a hot or concentrated bath, and its own entropy is counted in the energy. Bringing molecules together costs a gas's entropy here, so a barrier from the separate reactants probably grows too fast with temperature, by roughly 15 kJ/mol in 100 K, and these rates give no reliable activation energy."}, "known_errors": "These calculations missed their check against measurements, in every method. On 31 measured rates of molecules in water, ωB97M-V's barriers are 13 kJ/mol (17%) off on average, which is over a hundredfold in rate. It orders 49 of 53 clearly different pairs of molecules' rates rightly, but its differences are about as far off as the measured ones are large. Against 19 etch rates of Si, Ge and their compounds, each taken as one site's barrier, it's 27 kJ/mol (30%) off, and orders only 16 of 21 clear pairs rightly, so it doesn't predict selectivities. Its 22 activation energies are 30 kJ/mol (51%) too low on average. No molecule tested an oxidation, fluoride's attack on Si, or any bond of Si or Ge but Si–O, and nothing tested HfO₂, ZrO₂, a low-k film or any III–V compound but AlN. In our own tests, three new searches in place of the one, with an earlier and less thorough way of following them up, moved 102 barriers by 4 kJ/mol (6%) on average, 13 of them by over 10, and by at most 26. Converging and vibrating the structures again in a triple-zeta basis on every atom moved 21 smaller cases' barriers by 1.2 kJ/mol (1.4%) on average, and by at most 4. The forces leave out the grid's response. Adding it, on a finer grid, moved 34 structures' free energies by 0.3 kJ/mol on average (0.4% of a typical barrier), and by at most 3.", "separate_reactants": {"about": "The zero of every level is the cluster alone at 1 mol/L, and the etchant together with its waters at 1 mol/L, each in the continuum. The etchant's waters are arranged as in a further search, for forms with fewer hydrogen bonds, whose softer vibrations lower the free energy. ", "cluster": {"centre": "Si2", "centre's_charge": 0.22, "centre's_neighbours": [{"atoms": "Si2–Cl5", "group": "Cl, which leaves", "length_ang": 2.128, "bond_order": 0.82, "charge": -0.38, "hydrogen_bonds_accepted": 0}, {"atoms": "Si2–Si1", "group": "SiH₃", "length_ang": 2.348, "bond_order": 0.97, "charge": 0.42, "angle_from_the_leaving_atom": 107}, {"atoms": "Si2–Si3", "group": "SiH₃", "length_ang": 2.348, "bond_order": 0.97, "charge": 0.41, "angle_from_the_leaving_atom": 106}, {"atoms": "Si2–Si4", "group": "SiH₃", "length_ang": 2.348, "bond_order": 0.97, "charge": 0.42, "angle_from_the_leaving_atom": 107}], "highest_filled_eV": -9.617, "lowest_empty_eV": 0.582}, "etchant_with_its_waters": {"molecules": "HO₂⁻ + 3 H₂O", "highest_filled_eV": -8.871, "imaginary_modes_counted_as_real_per_cm": ["54i"]}}, "mechanism": "associative: the centre takes a new group, and the bond breaks afterwards", "lowest_path_found": [{"point": "held point 1", "what": "No lower saddle was found for this part, in which Si2–O6 forms. In its place this is the structure relaxed with Si2–O6 held apart, from which DFT falls to the bonded side when it's let go.", "force_left_on_that_bond_eV_per_ang": 0.11, "free_energy_at_25_C_kJ_per_mol": {"ωB97M-V": 29.1, "PBE0-D3(BJ)": 37.0, "r²SCAN-D4": 29.8, "LC-ωPBE-D3(BJ)": 34.7, "ωB97M-V in C-PCM": 33.4}, "energy_without_thermal_terms_by_ωB97M-V_kJ_per_mol": -32.7, "centre": "Si2", "centre's_charge": 0.23, "centre's_neighbours": [{"atoms": "Si2–Cl5", "group": "Cl, which leaves", "length_ang": 2.154, "bond_order": 0.78, "charge": -0.4, "hydrogen_bonds_accepted": 0}, {"atoms": "Si2–Si1", "group": "SiH₃", "length_ang": 2.348, "bond_order": 0.97, "charge": 0.41, "angle_from_the_leaving_atom": 103}, {"atoms": "Si2–Si3", "group": "SiH₃", "length_ang": 2.347, "bond_order": 0.97, "charge": 0.41, "angle_from_the_leaving_atom": 102}, {"atoms": "Si2–Si4", "group": "SiH₃", "length_ang": 2.346, "bond_order": 0.97, "charge": 0.42, "angle_from_the_leaving_atom": 101}, {"atoms": "Si2–O6", "group": "O(O)", "length_ang": 3.366, "bond_order": 0, "charge": -0.55, "hydrogen_bonds_accepted": 3, "angle_from_the_leaving_atom": 172}]}, {"point": "intermediate 1", "what": "an adduct", "molecules": "Si₄H₁₀O₂Cl⁻ + 3 H₂O", "free_energy_at_25_C_kJ_per_mol": {"ωB97M-V": -48.3, "PBE0-D3(BJ)": -35.1, "r²SCAN-D4": -40.3, "LC-ωPBE-D3(BJ)": -35.2, "ωB97M-V in C-PCM": -61.0}, "energy_without_thermal_terms_by_ωB97M-V_kJ_per_mol": -125.1, "centre": "Si2", "centre's_charge": 0.4, "centre's_neighbours": [{"atoms": "Si2–Cl5", "group": "Cl, which leaves", "length_ang": 2.771, "bond_order": 0.21, "charge": -0.72, "hydrogen_bonds_accepted": 0}, {"atoms": "Si2–Si1", "group": "SiH₃", "length_ang": 2.34, "bond_order": 0.97, "charge": 0.4, "angle_from_the_leaving_atom": 79}, {"atoms": "Si2–Si3", "group": "SiH₃", "length_ang": 2.343, "bond_order": 0.96, "charge": 0.4, "angle_from_the_leaving_atom": 79}, {"atoms": "Si2–Si4", "group": "SiH₃", "length_ang": 2.339, "bond_order": 0.97, "charge": 0.4, "angle_from_the_leaving_atom": 79}, {"atoms": "Si2–O6", "group": "O(O)", "length_ang": 1.777, "bond_order": 0.55, "charge": -0.51, "hydrogen_bonds_accepted": 2, "angle_from_the_leaving_atom": 175}]}, {"point": "held point 2", "what": "No clearly lower saddle was found for this part, in which Si2–Cl5 breaks. So B3LYP-D4 held that bond at a series of lengths, and relaxed each structure from its neighbour, starting from an arrangement that the learned potential had searched for. All of that scan lies under a minimum with the bond whole, in another arrangement, so this is that minimum, with the bond held. Any barrier between the two arrangements isn't counted.", "scan's_lengths_ang": [2.77, 2.88], "scan's_B3LYP-D4_energies_above_a_minimum_with_the_bond_whole_kJ_per_mol": [-4.5, -4.7], "free_energy_at_25_C_kJ_per_mol": {"ωB97M-V": -47.6, "PBE0-D3(BJ)": -34.4, "r²SCAN-D4": -39.7, "LC-ωPBE-D3(BJ)": -34.5, "ωB97M-V in C-PCM": -60.3}, "energy_without_thermal_terms_by_ωB97M-V_kJ_per_mol": -125.1, "note": "By ωB97M-V, with the thermal terms, it lies under a neighbouring minimum, and so is no barrier from that side.", "centre": "Si2", "centre's_charge": 0.4, "centre's_neighbours": [{"atoms": "Si2–Cl5", "group": "Cl, which leaves", "length_ang": 2.771, "bond_order": 0.21, "charge": -0.72, "hydrogen_bonds_accepted": 0}, {"atoms": "Si2–Si1", "group": "SiH₃", "length_ang": 2.34, "bond_order": 0.97, "charge": 0.4, "angle_from_the_leaving_atom": 79}, {"atoms": "Si2–Si3", "group": "SiH₃", "length_ang": 2.343, "bond_order": 0.96, "charge": 0.4, "angle_from_the_leaving_atom": 79}, {"atoms": "Si2–Si4", "group": "SiH₃", "length_ang": 2.339, "bond_order": 0.97, "charge": 0.4, "angle_from_the_leaving_atom": 79}, {"atoms": "Si2–O6", "group": "O(O)", "length_ang": 1.777, "bond_order": 0.55, "charge": -0.51, "hydrogen_bonds_accepted": 2, "angle_from_the_leaving_atom": 175}]}, {"point": "the products' complex", "molecules": "Si₄H₁₀O₂ + Cl⁻ + 3 H₂O", "free_energy_at_25_C_kJ_per_mol": {"ωB97M-V": -44.7, "PBE0-D3(BJ)": -40.1, "r²SCAN-D4": -46.8, "LC-ωPBE-D3(BJ)": -34.2, "ωB97M-V in C-PCM": -56.4}, "energy_without_thermal_terms_by_ωB97M-V_kJ_per_mol": -117.9, "centre": "Si2", "centre's_charge": 0.45, "centre's_neighbours": [{"atoms": "Si2–Cl5", "group": "Cl, which leaves", "length_ang": 6.235, "bond_order": 0, "charge": -0.78, "hydrogen_bonds_accepted": 3}, {"atoms": "Si2–Si1", "group": "SiH₃", "length_ang": 2.352, "bond_order": 0.96, "charge": 0.39}, {"atoms": "Si2–Si3", "group": "SiH₃", "length_ang": 2.353, "bond_order": 0.96, "charge": 0.37}, {"atoms": "Si2–Si4", "group": "SiH₃", "length_ang": 2.352, "bond_order": 0.97, "charge": 0.4}, {"atoms": "Si2–O6", "group": "O(O)", "length_ang": 1.713, "bond_order": 0.68, "charge": -0.52, "hydrogen_bonds_accepted": 1}]}], "barrier": {"at_25_C_kJ_per_mol": {"ωB97M-V": 29.1, "PBE0-D3(BJ)": 37.0, "r²SCAN-D4": 29.8, "LC-ωPBE-D3(BJ)": 34.7, "ωB97M-V in C-PCM": 33.4}, "range_over_the_methods_kJ_per_mol": 7.9, "that_range_as_percent_of_ωB97M-V's_barrier": 27, "by_ωB97M-V_it_runs": "from the separate reactants to held point 1", "its_parts_by_ωB97M-V_kJ_per_mol": {"energy_in_a_vacuum": -80.4, "the_continuum": 47.7, "zero_point_energy": 6.9, "thermal_enthalpy": 0.6, "minus_T_times_entropy": 54.3}, "the_same_rise_by_the_structures'_B3LYP-D4_kJ_per_mol": 39.2}, "rates": [{"celsius": 25, "barrier_by_ωB97M-V_kJ_per_mol": 29.1, "log10_of_the_rate_per_second_with_1_mol_per_L_of_etchant": {"ωB97M-V": 7.7, "PBE0-D3(BJ)": 6.3, "r²SCAN-D4": 7.6, "LC-ωPBE-D3(BJ)": 6.7, "ωB97M-V in C-PCM": 6.9}, "log10_of_the_dilute_rate_constant_from_the_separate_reactants_by_ωB97M-V_L_per_mol_s": 7.7}, {"celsius": 80, "barrier_by_ωB97M-V_kJ_per_mol": 39.2, "log10_of_the_rate_per_second_with_1_mol_per_L_of_etchant": {"ωB97M-V": 7.1, "PBE0-D3(BJ)": 5.9, "r²SCAN-D4": 7.0, "LC-ωPBE-D3(BJ)": 6.2, "ωB97M-V in C-PCM": 6.4}}], "no_reactants'_complex": "By ωB97M-V at 25 °C, the lowest that was found lies above both the separate reactants and a saddle or held point that leads on from it, so it's left out, and the path starts from the separate reactants.", "another_path": {"mechanism": "associative: the centre takes a new group, and the bond breaks afterwards", "points": [{"point": "held point 3", "what": "No lower saddle was found for this part, in which Si2–O7 forms. In its place this is the structure relaxed with Si2–O7 held apart, from which DFT falls to the bonded side when it's let go.", "force_left_on_that_bond_eV_per_ang": 0.1, "free_energy_at_25_C_kJ_per_mol": {"ωB97M-V": 36.5, "PBE0-D3(BJ)": 42.5, "r²SCAN-D4": 38.1, "LC-ωPBE-D3(BJ)": 41.3, "ωB97M-V in C-PCM": 41.4}, "energy_without_thermal_terms_by_ωB97M-V_kJ_per_mol": -30.7, "centre": "Si2", "centre's_charge": 0.23, "centre's_neighbours": [{"atoms": "Si2–Cl5", "group": "Cl, which leaves", "length_ang": 2.146, "bond_order": 0.79, "charge": -0.4, "hydrogen_bonds_accepted": 0}, {"atoms": "Si2–Si1", "group": "SiH₃", "length_ang": 2.346, "bond_order": 0.97, "charge": 0.42, "angle_from_the_leaving_atom": 103}, {"atoms": "Si2–Si3", "group": "SiH₃", "length_ang": 2.355, "bond_order": 0.97, "charge": 0.41, "angle_from_the_leaving_atom": 106}, {"atoms": "Si2–Si4", "group": "SiH₃", "length_ang": 2.345, "bond_order": 0.97, "charge": 0.42, "angle_from_the_leaving_atom": 103}, {"atoms": "Si2–O7", "group": "OH(O)", "length_ang": 3.367, "bond_order": 0, "charge": -0.47, "hydrogen_bonds_accepted": 0, "angle_from_the_leaving_atom": 171}]}, {"point": "intermediate 2", "what": "an adduct", "molecules": "Si₄H₁₀O₂Cl⁻ + 3 H₂O", "free_energy_at_25_C_kJ_per_mol": {"ωB97M-V": 19.2, "PBE0-D3(BJ)": 28.4, "r²SCAN-D4": 21.6, "LC-ωPBE-D3(BJ)": 30.6, "ωB97M-V in C-PCM": 11.2}, "energy_without_thermal_terms_by_ωB97M-V_kJ_per_mol": -59.6, "centre": "Si2", "centre's_charge": 0.35, "centre's_neighbours": [{"atoms": "Si2–Cl5", "group": "Cl, which leaves", "length_ang": 2.546, "bond_order": 0.35, "charge": -0.65, "hydrogen_bonds_accepted": 0}, {"atoms": "Si2–Si1", "group": "SiH₃", "length_ang": 2.335, "bond_order": 0.98, "charge": 0.43, "angle_from_the_leaving_atom": 84}, {"atoms": "Si2–Si3", "group": "SiH₃", "length_ang": 2.343, "bond_order": 0.96, "charge": 0.4, "angle_from_the_leaving_atom": 85}, {"atoms": "Si2–Si4", "group": "SiH₃", "length_ang": 2.338, "bond_order": 0.97, "charge": 0.41, "angle_from_the_leaving_atom": 84}, {"atoms": "Si2–O7", "group": "OH(O)", "length_ang": 1.894, "bond_order": 0.41, "charge": -0.41, "hydrogen_bonds_accepted": 0, "angle_from_the_leaving_atom": 178}]}, {"point": "saddle 1", "what": "Between the two ends of its descents, Si2–Cl5 breaks and H20 moves from O7 to O9.", "unstable_mode_per_cm": "255i", "that_mode_mostly_changes": ["O7–H20", "O9–H20"], "free_energy_at_25_C_kJ_per_mol": {"ωB97M-V": 31.8, "PBE0-D3(BJ)": 35.6, "r²SCAN-D4": 26.5, "LC-ωPBE-D3(BJ)": 41.8, "ωB97M-V in C-PCM": 23.6}, "energy_without_thermal_terms_by_ωB97M-V_kJ_per_mol": -41.4, "centre": "Si2", "centre's_charge": 0.43, "centre's_neighbours": [{"atoms": "Si2–Cl5", "group": "Cl, which leaves", "length_ang": 2.866, "bond_order": 0.17, "charge": -0.75, "hydrogen_bonds_accepted": 0}, {"atoms": "Si2–Si1", "group": "SiH₃", "length_ang": 2.341, "bond_order": 0.97, "charge": 0.39, "angle_from_the_leaving_atom": 76}, {"atoms": "Si2–Si3", "group": "SiH₃", "length_ang": 2.346, "bond_order": 0.96, "charge": 0.39, "angle_from_the_leaving_atom": 78}, {"atoms": "Si2–Si4", "group": "SiH₃", "length_ang": 2.339, "bond_order": 0.97, "charge": 0.4, "angle_from_the_leaving_atom": 77}, {"atoms": "Si2–O7", "group": "O(O)", "length_ang": 1.753, "bond_order": 0.57, "charge": -0.5, "hydrogen_bonds_accepted": 1, "angle_from_the_leaving_atom": 178}], "other_changing_bonds": [{"atoms": "O7–H20", "length_ang": 1.261, "bond_order": 0.36}, {"atoms": "O9–H20", "length_ang": 1.152, "bond_order": 0.47}], "other_imaginary_modes_counted_as_real_per_cm": ["15i"]}, "the products' complex"], "barrier_at_25_C_kJ_per_mol": {"ωB97M-V": 36.5, "PBE0-D3(BJ)": 42.5, "r²SCAN-D4": 38.1, "LC-ωPBE-D3(BJ)": 41.8, "ωB97M-V in C-PCM": 41.4}}, "net_reaction": {"about": "That bond's reaction with the neutral reagent, between separate molecules in the continuum with no explicit water, each at 1 mol/L but for water, which is pure. Against eight measured equilibria, ωB97M-V's net reactions are 28 kJ/mol (109%) too favourable for the four in which HF replaces a borate's OH, and 6 (47%) off on average for the rest.", "smiles": "OO + [SiH3][Si]([SiH3])([SiH3])Cl >> Cl + OO[Si]([SiH3])([SiH3])[SiH3]", "free_energy_at_25_C_kJ_per_mol": {"ωB97M-V": 35.7, "PBE0-D3(BJ)": 42.6, "r²SCAN-D4": 31.9, "LC-ωPBE-D3(BJ)": 40.0, "CCSD(T)": 35.4, "ωB97M-V in C-PCM": 29.3}, "energy_without_thermal_terms_by_ωB97M-V_kJ_per_mol": 38.4}, "other_saddles_or_held_points": {"about": "These are the structures' own B3LYP-D4 energies, with no thermal terms, above the separate reactants. None is on the paths above.", "list": [{"between": ["intermediate 2", "intermediate 1"], "is_a_saddle": true, "energy_kJ_per_mol": -34.1, "changing_bonds_ang": ["Si–Cl 2.83", "O–H 1.31", "O–H 1.13", "O–H 1.03", "O–H 1.02", "O–H 1.55"]}, {"between": ["the reactants' complex", "the products' complex"], "is_a_saddle": true, "energy_kJ_per_mol": -12.6, "changing_bonds_ang": ["Si–O 2.66", "O–H 1.04", "O–H 1.27", "O–H 1.50", "O–H 1.16"]}]}, "starts_in_the_search": 9491, "doubts": ["Some of these results are doubtful; see the notes after them."], "series": ["Si–Cl, with H or SiH₃ on the centre, in which what changes is the number of SiH₃ groups on the centre", "Si(SiH₃)₃–Cl with each etchant"], "structures_ang": {"the separate cluster": ["Si 0.657 1.879 1.065", "Si -0.379 0.236 -0.254", "Si 1.070 -0.647 -1.876", "Si -1.388 -1.443 1.040", "Cl -1.948 1.209 -1.313", "H -0.328 2.460 2.014", "H 1.196 2.957 0.197", "H 1.770 1.257 1.828", "H 1.616 0.451 -2.715", "H 2.188 -1.349 -1.195", "H 0.336 -1.608 -2.739", "H -2.103 -2.399 0.157", "H -0.334 -2.166 1.799", "H -2.352 -0.836 1.992"], "held point 1": ["Si 1.489 -0.109 2.486", "Si 0.507 -1.622 0.983", "Si 1.921 -2.034 -0.845", "Si -1.796 -1.412 0.591", "Cl 0.574 -3.490 2.053", "O -0.046 1.262 -0.663", "O 1.165 1.999 -1.021", "O -1.936 2.761 -1.792", "O -0.525 -0.451 -2.611", "O -0.951 2.290 1.589", "H 2.699 -0.766 3.047", "H 0.564 0.211 3.602", "H 1.905 1.142 1.804", "H 2.267 -0.794 -1.579", "H 3.173 -2.620 -0.292", "H 1.311 -3.023 -1.769", "H -2.476 -1.563 1.907", "H -2.211 -0.131 -0.019", "H -2.223 -2.538 -0.281", "H 1.838 1.594 -0.448", "H -1.216 2.192 -1.385", "H -1.908 2.555 -2.737", "H -0.324 0.196 -1.867", "H -1.462 -0.307 -2.807", "H -0.592 1.895 0.735", "H -1.749 2.765 1.318"], "intermediate 1": ["Si -2.392 -0.433 0.690", "Si -0.602 -0.171 -0.795", "Si 0.592 -2.114 -1.331", "Si -0.887 1.365 -2.537", "Cl -2.446 -1.496 -2.384", "O 0.673 0.566 0.198", "O 0.253 1.881 0.662", "O 1.601 -0.779 2.458", "O 3.087 1.068 -1.083", "O 0.248 1.451 3.340", "H -2.065 0.126 2.035", "H -2.714 -1.870 0.894", "H -3.613 0.268 0.216", "H 0.794 -2.233 -2.798", "H -0.106 -3.328 -0.836", "H 1.948 -2.105 -0.704", "H -0.010 2.558 -2.347", "H -0.521 0.769 -3.848", "H -2.286 1.861 -2.613", "H 0.216 1.753 1.652", "H 1.125 -1.622 2.518", "H 1.331 -0.399 1.592", "H 2.242 0.884 -0.616", "H 3.483 0.193 -1.212", "H 0.706 0.583 3.244", "H -0.658 1.225 3.604"], "held point 2": ["Si -2.392 -0.433 0.690", "Si -0.602 -0.171 -0.795", "Si 0.592 -2.114 -1.331", "Si -0.887 1.365 -2.537", "Cl -2.446 -1.496 -2.384", "O 0.673 0.566 0.198", "O 0.253 1.881 0.662", "O 1.601 -0.779 2.458", "O 3.087 1.068 -1.083", "O 0.248 1.451 3.340", "H -2.065 0.126 2.035", "H -2.714 -1.870 0.894", "H -3.613 0.268 0.216", "H 0.794 -2.233 -2.798", "H -0.106 -3.328 -0.836", "H 1.948 -2.105 -0.704", "H -0.010 2.558 -2.347", "H -0.521 0.769 -3.848", "H -2.286 1.861 -2.613", "H 0.216 1.753 1.652", "H 1.125 -1.622 2.518", "H 1.331 -0.399 1.592", "H 2.242 0.884 -0.616", "H 3.483 0.193 -1.212", "H 0.706 0.583 3.244", "H -0.658 1.225 3.604"], "the products' complex": ["Si 2.505 -0.132 2.336", "Si 1.009 -0.907 0.696", "Si 2.085 -1.274 -1.365", "Si -0.156 -2.821 1.410", "Cl -3.480 2.472 -2.006", "O -0.271 0.215 0.501", "O 0.260 1.490 0.040", "O -0.550 1.529 -2.458", "O -1.919 3.255 0.684", "O -2.920 -0.255 -0.439", "H 1.771 0.204 3.585", "H 3.487 -1.210 2.627", "H 3.240 1.071 1.868", "H 2.898 -0.098 -1.769", "H 2.981 -2.452 -1.227", "H 1.077 -1.550 -2.423", "H -1.113 -3.269 0.366", "H 0.836 -3.899 1.657", "H -0.898 -2.544 2.667", "H -0.588 0.631 -2.825", "H -0.025 1.494 -0.930", "H -1.495 1.821 -2.400", "H -2.444 3.066 -0.124", "H -1.128 2.690 0.579", "H -3.153 0.565 -0.925", "H -2.009 -0.093 -0.125"], "held point 3": ["Si -1.189 1.471 -1.702", "Si -0.098 2.052 0.291", "Si 2.246 2.089 0.060", "Si -0.770 1.020 2.286", "Cl -0.701 4.091 0.589", "O 0.381 -2.087 -0.168", "O 1.307 -0.959 -0.253", "O 0.926 -3.134 2.183", "O -0.046 -2.782 -2.689", "O -2.089 -1.240 0.163", "H -0.851 2.524 -2.699", "H -2.661 1.470 -1.511", "H -0.745 0.162 -2.234", "H 2.897 1.453 1.234", "H 2.705 3.500 -0.028", "H 2.668 1.380 -1.176", "H -0.288 -0.376 2.395", "H -0.169 1.814 3.393", "H -2.246 1.066 2.429", "H 1.430 -0.849 -1.211", "H 0.586 -2.492 2.824", "H 0.717 -2.726 1.285", "H 0.106 -2.540 -1.726", "H -0.477 -2.001 -3.067", "H -2.507 -1.380 -0.698", "H -1.132 -1.528 0.030"], "intermediate 2": ["Si -1.737 0.628 -2.204", "Si -0.508 1.130 -0.284", "Si 1.291 2.618 -0.492", "Si -1.408 0.789 1.847", "Cl -1.938 3.236 -0.244", "O -0.254 -1.622 -0.198", "O 0.571 -0.424 -0.368", "O 0.434 -3.050 -2.307", "O 0.713 -2.843 1.940", "O 2.403 -0.792 1.393", "H -1.237 -0.581 -2.915", "H -1.668 1.763 -3.162", "H -3.164 0.397 -1.858", "H 1.337 3.538 0.674", "H 1.148 3.425 -1.731", "H 2.603 1.912 -0.560", "H -1.174 1.989 2.692", "H -2.876 0.561 1.761", "H -0.808 -0.373 2.558", "H 1.333 -0.508 0.320", "H 0.032 -2.591 -3.059", "H 0.165 -2.500 -1.508", "H 0.126 -2.649 2.686", "H 0.274 -2.409 1.144", "H 2.405 -0.087 2.060", "H 1.935 -1.557 1.815"], "saddle 1": ["Si 2.151 0.839 -0.146", "Si -0.134 1.323 0.008", "Si -0.891 1.722 2.192", "Si -1.001 2.800 -1.584", "Cl 1.142 3.808 0.653", "O -0.670 -0.631 -1.703", "O -0.966 -0.181 -0.336", "O 0.899 -2.654 -1.782", "O -1.389 -2.062 1.115", "O 0.242 -3.904 0.450", "H 2.377 -0.606 -0.453", "H 2.820 1.611 -1.226", "H 2.856 1.099 1.135", "H -1.654 2.993 2.283", "H -1.814 0.637 2.645", "H 0.231 1.761 3.166", "H -1.681 3.959 -0.949", "H 0.047 3.310 -2.506", "H -2.030 2.124 -2.431", "H -1.181 -1.170 0.416", "H 1.804 -2.310 -1.740", "H 0.295 -1.822 -1.701", "H -2.294 -2.382 0.958", "H -0.743 -2.835 0.886", "H 0.583 -3.487 -0.399", "H 1.002 -3.942 1.050"]}, "notes_on_the_results": {"doubts": ["The highest point of the climb is held point 1, and no saddle, so the barrier is only a rough one."]}, "run_times": ["search by a learned potential (OrbMol-v2) plus a model of solvation (26 atoms): 753 s on 32 vCPUs (AMD EPYC).", "convergence of saddles, with the descents to their ends, by B3LYP-D4 in C-PCM water, in PySCF, 6 runs (26 atoms): 499 to 958 s each on 8 vCPUs (AMD EPYC).", "relaxation of the lowest candidates by B3LYP-D4 in C-PCM water, in PySCF, 5 runs (26 atoms): 98 to 1,066 s each on 8 vCPUs (AMD EPYC).", "vibrations by B3LYP-D4 in C-PCM water, in PySCF, 10 runs (14 to 26 atoms): 177 to 1,206 s each on 16 vCPUs (AMD EPYC, Intel Xeon).", "def2-TZVPD single points in PySCF, in four functionals in SMD water, and in ωB97M-V also in C-PCM and a vacuum, 15 runs (2 to 26 atoms): 9 to 1,045 s each on 4 vCPUs (AMD EPYC, Intel Xeon).", "search by a learned potential (OrbMol-v2) plus a model of solvation, 5 runs (12 to 26 atoms): 23 to 508 s each on 16 vCPUs (AMD EPYC).", "relaxed scan of a bond by B3LYP-D4 in C-PCM water, in PySCF (26 atoms): 119 s on 8 vCPUs (AMD EPYC).", "relaxation of the lowest candidates by B3LYP-D4 in C-PCM water, in PySCF, 6 runs (2 to 16 atoms): 16 to 139 s each on 4 vCPUs (AMD EPYC, Intel Xeon).", "vibrations by B3LYP-D4 in C-PCM water, in PySCF, 4 runs (2 to 12 atoms): 7 to 170 s each on 4 vCPUs (AMD EPYC).", "search by a learned potential (OrbMol-v2) plus a model of solvation, with no result as it stopped with an error: 42 s on 16 vCPUs (Intel Xeon).", "search by a learned potential (OrbMol-v2) plus a model of solvation, 2 runs (2 to 4 atoms): 9 to 60 s each on 4 vCPUs (AMD EPYC)."]}